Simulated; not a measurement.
{"formula": "TmNiSi2", "space_group": "Cmcm", "property": "orbital make-up of the electronic states", "method": {"name": "r²SCAN, with Löwdin's projections of the states", "program": "our DFT code", "known_error": "In our tests on 61 crystals, our DFT code and VASP agreed within 0.05 eV on a centre and 1 point on a share nine times in ten, but another choice of orbitals often changes a share by 10 to 60% of itself, and typically moves a centre by 0.1 eV, or by 0.3 for an early metal's d and 0.7 for a metal's p."}, "notes": ["Our DFT code projects the states on free atoms' orbitals, made orthogonal by Löwdin's method, and our own script averages over energy, so counts and shares are approximate.", "A shell's centre is the mean energy of the middle 80% of its filled states, over all its element's atoms, and its marks are the means around their 10% and 90% points. Its count includes its share of the bonds, so a formally empty shell has one too.", "Energies are from the Fermi level, and states are counted down to −12 eV, or −17 for Tm 5d and Si 3p. A shell may have gaps between its marks, so its centre is a mean and needn't be a level. Weight in a distant band can pull a mark far out, and the centre too.", "Densities of states are of both spins, and are converged to about 5%, except beside narrow peaks and in dips. Those at the Fermi level are averaged over about 0.1 eV, so beside a steep edge they take in its tail.", "The rest of the states lies in shells that aren't named, such as most elements' outer s, or in no orbital, as between the atoms. Most metals' empty p shells aren't projected on, so their neighbours' counts and shares take in part of that weight.", "The d shell of Tm is wide enough to take in part of the neighbours' states, so its weight in the filled states and at the Fermi level can be too high.", "The remaining notes are on the crystal's structure and ground state.", "Tm is calculated as trivalent, with its 4f electrons held in the core, so their moment and levels are left out. Its PAW file is pslibrary's, regenerated with an added f projector that was set by agreement with VASP."], "values": {"filled_shells": {"Tm 5d": {"electrons_per_atom": 2.3, "centre_eV": -3.17, "lower_mark_eV": -8.6, "upper_mark_eV": -0.5}, "Ni 3d": {"electrons_per_atom": 8.9, "centre_eV": -2.77, "lower_mark_eV": -4.4, "upper_mark_eV": -1.4}, "Si 3p": {"electrons_per_atom": 3.0, "centre_eV": -4.02, "lower_mark_eV": -8.1, "upper_mark_eV": -1.1}}, "states_at_the_fermi_level_per_eV_per_atom": 0.32, "mean_states_per_eV_per_atom_in_ranges_from_the_fermi_level": {"−1.5 to 0 eV": 0.46, "−0.3 to 0 eV": 0.33, "0 to 0.3 eV": 0.31, "0 to 1.5 eV": 0.25}, "shares_at_the_fermi_level_percent": {"Tm 5d": 35, "Si 3p": 29, "Ni 3d": 23, "the rest": 13}, "states_at_the_fermi_level_per_eV_per_atom_of_its_element": {"Tm 5d": 0.45, "Ni 3d": 0.29, "Si 3p": 0.19}}, "structure": {"cell": {"a": 3.899, "b": 16.42, "c": 3.907}, "sites": [["Tm", "4c", 0, 0.1059, 0.25], ["Ni", "4c", 0, 0.3242, 0.25], ["Si", "4c", 0, 0.4601, 0.25], ["Si", "4c", 0, 0.7495, 0.25]], "relaxed_in": "r²SCAN", "starting_structure": "a calculated one from the Materials Project"}, "ground_state": {"method": "r²SCAN", "program": "our DFT code", "energy_above_hull_meV_per_atom": 0, "magnetic_order_without_4f_moments": "none"}, "notes_on_the_results": {"notes": ["Within 1.5 eV of the Fermi level the density of states, per eV and atom and averaged over about 0.1 eV, is highest (0.64) at −1.30 eV. Within 1.5 eV of the Fermi level it is lowest (0.17) at +0.70 eV."]}, "run_times": {"this_property": ["Our DFT code, r²SCAN single point with density of states (8 atoms, 9×9×9 k-mesh, 17×17×17 k-mesh for the density of states): 21 s on 16 vCPUs (AMD EPYC)."]}}